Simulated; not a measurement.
{"formula": "NiRhSn4", "space_group": "P4/mmm", "property": "electric field gradients and quadrupole couplings", "method": {"name": "r²SCAN", "program": "dft", "known_error": "In our tests on 74 crystals, 83 quadrupole couplings of various elements lay typically 10% from the measured ones, and within 25% four times in five, though small ones can be far off."}, "notes": ["Spin–orbit coupling is left out, which can move the gradients at and beside Sn. In our tests it moved some heavy elements' by next to nothing, and Bi's in Bi₂Se₃ by over half."], "caution": "Some of these results are doubtful; see the notes after them.", "values": {"sites": null}, "structure": {"cell": {"a": 4.445, "c": 6.259}, "sites": [["Ni", "1a", 0, 0, 0], ["Rh", "1d", 0.5, 0.5, 0.5], ["Sn", "4i", 0, 0.5, 0.2446]], "relaxed_in": "r²SCAN", "starting_structure": "a calculated one from the Alexandria database"}, "ground_state": {"method": "r²SCAN", "program": "dft", "energy_above_hull_meV_per_atom": 0, "magnetic_order": "none"}, "notes_on_the_results": {"notes": ["The gradients are for atoms at rest. Vzz is the tensor's principal value of largest size, in 10²¹ V/m², and η its asymmetry. C_Q is the size of eQVzz/h, for ⁶¹Ni, which has spin 3/2 and Q = +162 mb (Stone, IAEA, INDC(NDS)-0833, 2021). None is given as a value, since a gradient at Ni didn't settle.", "The gradient at Ni didn't settle, since its Vzz of about −0.60 changes by 0.23 on a coarser mesh of k-points.", "Vzz at other sites: Rh +1.07, Sn −2.61 (with η = 1.00, so of unsure sign).", "At another element's site that isn't called unsure, a coarser mesh of k-points may change the gradient by up to a quarter, or by 0.04 × 10²¹ V/m² where it is small."]}, "run_times": {"this_property": ["r²SCAN single point with electric field gradients (6 atoms, 3,042 k-points): 11 s on 16 vCPUs (AMD EPYC).", "r²SCAN single point with electric field gradients (6 atoms, 1,372 k-points): 22 s on 4 vCPUs (AMD EPYC).", "Together these used 4.4 vCPU-minutes."]}}